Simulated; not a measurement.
{"formula": "SnTaO3", "space_group": "C2", "property": "Bader charges", "method": {"name": "r²SCAN, with Bader's analysis of the density", "program": "our DFT code", "known_error": "In our tests on over 100 crystals, our DFT code's and VASP's mean charges of an element differed by 0.01 e in the median, and by about 0.3 e at most, in perchlorates, where our DFT code's match a calculation with all the electrons."}, "notes": ["Sites are numbered by element in the order of the structure's list, and are given only where an element's atoms differ by 0.05 e or more.", "A Bader charge is not an oxidation state: in a salt it's usually smaller, and in an alloy it also counts how the atoms share the space.", "Our own script averages the atoms' charges, and gives any maximum of the density on a bond between two like atoms of a non-metal or metalloid to those atoms.", "Electrons between the atoms, as in an electride, count as an atom's unless the density has a maximum there.", "The values leave out spin–orbit coupling."], "caution": "The crystal's structure or ground state is in some doubt; see the notes after the results.", "values": {"mean_charges_e": {"Sn": 0.78, "Ta": 2.99, "O": -1.26}, "charges_of_unlike_sites_e": {"O1": -1.28, "O2": -1.28, "O3": -1.21}, "mean_basin_volumes_Å3": {"Sn": 28.6, "Ta": 9.1, "O": 15.2}}, "structure": {"cell": {"a": 5.303, "b": 9.185, "c": 7.049, "beta": 103.35}, "sites": [["Sn", "2a", 0, 0, 0], ["Sn", "2a", 0, 0.3326, 0], ["Ta", "2b", 0, 0.1632, 0.5], ["Ta", "2b", 0, 0.5016, 0.5], ["O", "4c", 0.0486, 0.3298, 0.3336], ["O", "4c", 0.1436, 0.0267, 0.3299], ["O", "4c", 0.1517, 0.6284, 0.3395]], "relaxed_in": "r²SCAN", "starting_structure": "a calculated one from the Alexandria database"}, "ground_state": {"method": "r²SCAN", "program": "our DFT code", "energy_above_hull_meV_per_atom": 108, "magnetic_order": "none"}, "notes_on_the_results": {"notes": ["The remaining notes are on the crystal's structure and ground state.", "The ground state's bands, in r²SCAN, touch or overlap only slightly, and that functional can close a real gap."]}, "run_times": {"this_property": ["Our DFT code, r²SCAN single point with Bader charges (10 atoms, 640 k-points): 13 s on 16 vCPUs (AMD EPYC)."]}}